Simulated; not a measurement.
{"formula": "NaGdCu6O8", "space_group": "Pm-3", "property": "band gap", "method": {"name": "HSE06, without phonons or spin–orbit coupling", "program": "dft", "known_error": "In our tests on 44 magnetic insulators of 3d metals, HSE06 missed the measured gap, mostly an edge of absorption, by 0.7 eV on average, and was usually too wide."}, "notes": ["Whether the gap is direct is judged in the zone of the magnetic cell, which is twice as large as the crystal's primitive cell and folds its bands.", "HSE06 with spin–orbit coupling isn't set up here for magnets.", "The remaining notes are on the crystal's structure and ground state.", "r²SCAN binds monovalent Cu in oxides too weakly against divalent Cu and the metal, by about 0.1 eV for each Cu atom in our test against measurement. So it makes Cu₂O unstable against CuO and Cu, though the real one is stable.", "r²SCAN can choose the wrong magnetic order, or give one to a crystal that really has none."], "caution": "The crystal's structure or ground state is in some doubt; see the notes after the results.", "structure": {"cell": {"a": 5.543}, "sites": [["Na", "1a", 0, 0, 0], ["Gd", "1b", 0.5, 0.5, 0.5], ["Cu", "6f", 0.2423, 0, 0.5], ["O", "8i", 0.2527, 0.2527, 0.2527]], "relaxed_in": "r²SCAN", "starting_structure": "a calculated one, made by putting other elements into a structure from the Materials Project or the Crystallography Open Database and relaxing it with the learned potential PET-OMat"}, "values": {"band_gap_eV": 2.32, "gap_type": "indirect", "least_direct_gap_eV": 2.58, "band_gap_with_spin_orbit_eV": null}, "ground_state": {"method": "r²SCAN", "program": "dft", "energy_above_hull_meV_per_atom": 17, "band_gap_eV": 0.12, "magnetic_order": "antiferromagnetic"}, "notes_on_the_results": {"notes": ["The remaining notes are on the crystal's structure and ground state.", "In its magnetic order, a distortion shifts atoms by up to 0.02 Å, which is averaged out in the structure that is given."]}, "run_times": {"this_property": ["HSE06 single point with band energies (32 atoms, 30 k-points, bands at 8 k-points, spin-polarised): 1.7 min on 32 vCPUs (Intel Xeon)."]}}